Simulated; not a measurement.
{"formula": "C4H14N2O11S2U", "space_group": "C2/c", "property": "band gap", "method": {"name": "HSE06, without phonons or spin–orbit coupling, but for the values that name the coupling", "program": "dft", "known_error": ""}, "notes": ["The change that spin–orbit coupling makes to the gap is from HSE06 made self-consistent with it.", "HSE06's band edges weren't searched for again with the coupling, so its gap with that may really be narrower.", "Coordinates of k are in the reciprocal axes of the conventional cell."], "caution": "The crystal's structure or ground state is in some doubt; see the notes after the results.", "values": {"band_gap_eV": 4.31, "gap_type": "direct", "valence_top_at": "Γ", "conduction_bottom_at": "Γ", "least_direct_gap_eV": 4.31, "band_gap_with_spin_orbit_eV": 4.06, "least_direct_gap_with_spin_orbit_eV": 4.06}, "structure": {"cell": {"a": 14.643, "b": 7.604, "c": 11.677, "beta": 105.85}, "sites": [["N", "8f", 0.2271, 0.0772, 0.0337], ["H", "8f", 0.026, 0.012, 0.6965], ["H", "8f", 0.12, 0.1962, 0.8996], ["H", "8f", 0.1777, 0.0063, 0.555], ["H", "8f", 0.1737, 0.2845, 0.1133], ["H", "8f", 0.184, 0.0268, 0.85], ["H", "8f", 0.2118, 0.4945, 0.9589], ["H", "8f", 0.2277, 0.3261, 0.7908], ["U", "4e", 0, 0.3801, 0.25], ["C", "8f", 0.1901, 0.1399, 0.9086], ["C", "8f", 0.243, 0.2264, 0.1199], ["O", "4e", 0, 0.06, 0.25], ["O", "8f", 0.0003, 0.2728, 0.4384], ["O", "8f", 0.0073, 0.3677, 0.6354], ["O", "8f", 0.0904, 0.1063, 0.6082], ["O", "8f", 0.1268, 0.3801, 0.2953], ["O", "8f", 0.149, 0.3897, 0.5647], ["S", "8f", 0.0651, 0.286, 0.562]], "relaxed_in": "r²SCAN+rVV10", "starting_structure": "a measured one from the Crystallography Open Database"}, "ground_state": {"method": "r²SCAN+rVV10", "program": "dft", "energy_above_hull_meV_per_atom": 96, "band_gap_eV": 2.56, "band_gap_with_spin_orbit_eV": 2.3, "magnetic_order": "none"}, "notes_on_the_results": {"notes": ["The conduction bands are as low at the zone-boundary point k = (1, 0, 0), to within 0.01 eV.", "A uranyl group also absorbs light from about 2.5 eV (Skrodzki et al., 2018, Sci. Rep. 8, 11629), by an excitation within the group, which a band gap leaves out.", "The remaining notes are on the crystal's structure and ground state.", "The ground state's band edges weren't searched for again with spin–orbit coupling, so its gap with that may be too wide."]}, "run_times": {"this_property": ["HSE06 single point with band energies (68 atoms, 18 k-points, bands at 5 k-points): 4.7 min on 32 vCPUs (AMD EPYC).", "HSE06 single point with band energies (68 atoms, 9 k-points, bands at 1 k-point): 2.1 min on 16 vCPUs (AMD EPYC).", "HSE06+SOC single point with band energies (68 atoms, 9 k-points, bands at 1 k-point): 29 min on 8 vCPUs (AMD EPYC).", "Together these used 6.9 vCPU-hours."]}}